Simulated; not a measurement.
{"formula": "MnNi3Ga2", "space_group": "P4/mmm", "property": "altermagnetism and spin splitting", "method": {"name": "r²SCAN", "program": "dft", "known_error": "Its classing of a given order agreed with a second analysis for all 137 antiferromagnets in our tests, so it is as sure as the calculated order and structure."}, "notes": ["These values belong to the calculated collinear order, which may well not be the real one, and another order would have others.", "The remaining notes are on the crystal's structure and ground state.", "r²SCAN can give a metal moments that are too large, or that the real one lacks, and can choose the wrong order."], "caution": "The crystal's structure or ground state is in some doubt; see the notes after the results.", "structure": {"cell": {"a": 2.935, "c": 8.4}, "sites": [["Mn", "1a", 0, 0, 0], ["Ni", "1d", 0.5, 0.5, 0.5], ["Ni", "2h", 0.5, 0.5, 0.1718], ["Ga", "2g", 0, 0, 0.3321]], "relaxed_in": "r²SCAN", "starting_structure": "a calculated one from the Alexandria database"}, "values": {"is_altermagnet": false, "largest_spin_moment_within_a_sphere_μB": 3.75}, "ground_state": {"method": "r²SCAN", "program": "dft", "energy_above_hull_meV_per_atom": 56, "magnetic_order": "antiferromagnetic", "kind_of_order_is_decided_in_this_method": false}, "notes_on_the_results": {"notes": ["In the calculated order, spins are parallel out to 8.30 Å, and opposed in all of the Mn–Mn pairs at 8.40 Å and in none at 8.81 Å. The real crystal's pattern can be another.", "It isn't an altermagnet, since a translation takes one spin's atoms to the other's, which makes the two spins' bands the same at every k-point. None of the orders that were searched is one.", "The remaining notes are on the crystal's structure and ground state.", "Another structure of this formula, one from Alexandria in space group P-3m1, lies 33 meV per atom below the crystal.", "The magnetic order is undecided, since the lowest states are too close to rank with confidence."]}}